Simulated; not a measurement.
{"formula": "GdMoO4F", "space_group": "P2_1/c", "property": "refractive index and optical absorption", "method": {"name": "r²SCAN by independent particles, moved to HSE06's gap, without excitons, local fields, phonons or spin–orbit coupling", "program": "dft", "known_error": "We have no test on magnets, and in our tests on 54 other crystals with direct gaps over 1.2 eV, it missed the refractive index measured below the gap by 3% on average."}, "notes": ["In a magnet one shift for all transitions is crude, and those within an ion's own shell, which colour many such crystals, are missing. r²SCAN misplaces the f levels of Gd, so the transitions from or to them are unreliable.", "The onsets share the error of HSE06's gap. In our tests on 35 oxides of early transition metals to which it gave over 4 eV, HSE06's gap was always wider than the measured one, mostly an edge of absorption, by 1.0 eV on average.", "Coordinates of k are in the reciprocal axes of the conventional cell.", "The remaining notes are on the crystal's structure and ground state.", "In a wide-gap oxide of Ti, V, Nb, Ta, Mo or W, the gap in r²SCAN is typically 0 to 15% below the measured edge of absorption, by our tests.", "r²SCAN can choose the wrong magnetic order, or give one to a crystal that really has none."], "caution": "The crystal's structure or ground state is in some doubt; see the notes after the results.", "values": {"refractive_index_at_long_wavelengths": 1.96, "electronic_permittivity": 3.85, "refractive_index_at_589_nm": 2.01, "refractive_index_at_589_nm_by_polarisation": {"at 30° from c": 1.97, "at 53° from a": 2.02, "along b": 2.03}, "birefringence_at_long_wavelengths": 0.061, "birefringence_at_589_nm": 0.067, "abbe_number": 31, "onset_of_direct_absorption_at_1_per_μm_eV": 5.43, "onset_above_band_gap_eV": 0.12, "onset_of_direct_absorption_at_10_per_μm_eV": 5.49, "direct_absorption_at_589_nm_per_μm": 0, "efficiency_of_an_ideal_solar_cell_0.5_μm_thick_by_direct_absorption_percent": 0.0}, "structure": {"cell": {"a": 5.257, "b": 12.41, "c": 6.74, "beta": 112.95}, "sites": [["Gd", "4e", 0.1385, 0.0527, 0.2993], ["Mo", "4e", 0.4223, 0.1428, 0.8701], ["O", "4e", 0.1953, 0.0661, 0.9606], ["O", "4e", 0.2665, 0.6535, 0.4106], ["O", "4e", 0.308, 0.2257, 0.2927], ["O", "4e", 0.4939, 0.0695, 0.6658], ["F", "4e", 0.0459, 0.5991, 0.9616]], "relaxed_in": "r²SCAN", "starting_structure": "a calculated one from the Materials Project"}, "ground_state": {"method": "r²SCAN", "program": "dft", "energy_above_hull_meV_per_atom": 0, "magnetic_order": "antiferromagnetic", "kind_of_order_is_decided_in_this_method": false}, "notes_on_the_results": {"notes": ["Every transition is moved up by 1.11 eV, which makes the least direct gap 5.43 eV, as in HSE06. The band gap in HSE06 is 5.32 eV, and without phonons nothing is absorbed between the two.", "The transition across r²SCAN's least direct gap, at a point near k = (0.08, 0.06, −0.5), is weak: its Kane energy 2|p|²/m is 0.29 eV, as a mean over polarisations. That is summed over the 2 transitions within about 0.03 eV of the lowest. The first transition at that point whose mean Kane energy is 1 eV or more lies 0.11 eV higher. But absorption is strong just above that gap, so the transition across the least direct gap doesn't describe the edge.", "Up to 12 eV, the mean ε₂, smoothed, has peaks of 6.1 at 6.1 eV and 4.8 at 10.4 eV.", "The remaining notes are on the crystal's structure and ground state.", "The magnetic order is undecided, since the lowest states are too close to rank with confidence."]}, "run_times": {"this_property": ["HSE06 single point with band energies (28 atoms, 12 k-points, bands at 7 k-points, spin-polarised): 3.0 min on 16 vCPUs (AMD EPYC).", "r²SCAN single point with independent-particle optics, 2 runs (28 atoms, 96 k-points, spin-polarised): 3.1 min (1 k-point for the optics, 117 empty bands) and 48 min (154 empty bands) on 16 vCPUs (AMD EPYC).", "Together these used 15 vCPU-hours."]}}